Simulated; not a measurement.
{"series": "Permittivity and gap: Ruddlesden–Popper Baₙ₊₁TiₙO₃ₙ₊₁, as a (001) film at 0% biaxial strain", "what_changes": "n", "about": "These values are gathered from the members' own records, and the series may have further members that aren't given here. A pair of members is compared in the methods that have both. The methods disagree on it if two put it in opposite orders, each by more than any stated margin, and it's otherwise too close to tell if one is within that margin. Signs are counted likewise. A percentage is null where the mean size is within the margin. Agreement between methods doesn't show that they're right.", "quantities": [{"quantity": "1000 over the static permittivity normal to the film", "methods_and_checks": ["DFT in VASP at 0 K, in small ordered cells, from structures that the learned potential PET-MAD proposed. Each functional has its own relaxations. A ferroelectric cell's permittivity is that of one frozen domain. So a dopant or strain that makes it more polar can lower it here, and yet raise it at room temperature, by bringing the Curie point nearer. No such permittivity has a check against measurements. Of the checks against measurements that bear on such cells, r²SCAN+rVV10 passed 2 and missed 3, as the members' records say."], "members": [{"member": "1", "note": "By formal charges, its ions' shifts give a polarisation in µC/cm² of 7.8 in r²SCAN+rVV10, 7 in PBEsol and 0 in the LDA. Its own record lists a doubt.", "r²SCAN+rVV10": 50.7, "PBEsol": 47.7, "LDA": 50.4}, {"member": "2", "note": "By formal charges, its ions' shifts give a polarisation in µC/cm² of 13.1 in r²SCAN+rVV10, 12.4 in PBEsol and 6.1 in the LDA. Its own record lists a doubt.", "r²SCAN+rVV10": 36.2, "PBEsol": 34.9, "LDA": 36.5}, {"member": "3", "note": "By formal charges, its ions' shifts give a polarisation in µC/cm² of 15.7 in r²SCAN+rVV10, 15 in PBEsol and 9.5 in the LDA. Its own record lists a doubt.", "r²SCAN+rVV10": 26.3, "PBEsol": 25.6, "LDA": 27.0}, {"member": "∞, the perovskite", "note": "By formal charges, its ions' shifts give a polarisation in µC/cm² of 23.3 in r²SCAN+rVV10, 22.7 in PBEsol and 17.6 in the LDA. Its own record lists a doubt.", "r²SCAN+rVV10": 20.6, "PBEsol": 18.0, "LDA": 11.0}], "agreement": {"margin": 0.5, "all methods": {"on_each_member's_sign": {"agree": 4, "disagree": 0}, "on_each_pair's_order": {"agree": 6, "disagree": 0}}, "PBEsol against r²SCAN+rVV10": {"on_each_member's_sign": {"agree": 4, "disagree": 0}, "on_each_pair's_order": {"agree": 6, "disagree": 0}, "mean_difference": -1.9, "mean_absolute_difference_as_percent_of_the_mean_size": 5.7, "mean_absolute_difference_in_changes_between_members_as_percent_of_their_mean_size": 8.2}, "LDA against r²SCAN+rVV10": {"on_each_member's_sign": {"agree": 4, "disagree": 0}, "on_each_pair's_order": {"agree": 6, "disagree": 0}, "mean_difference": -2.23, "mean_absolute_difference_as_percent_of_the_mean_size": 8.1, "mean_absolute_difference_in_changes_between_members_as_percent_of_their_mean_size": 31.4}}}, {"quantity": "1000 over the mean static permittivity", "methods_and_checks": ["DFT in VASP at 0 K, in small ordered cells, from structures that the learned potential PET-MAD proposed. Each functional has its own relaxations. A ferroelectric cell's permittivity is that of one frozen domain. So a dopant or strain that makes it more polar can lower it here, and yet raise it at room temperature, by bringing the Curie point nearer. No such permittivity has a check against measurements. Of the checks against measurements that bear on such cells, r²SCAN+rVV10 passed 2 and missed 3, as the members' records say."], "members": [{"member": "1", "note": "By formal charges, its ions' shifts give a polarisation in µC/cm² of 7.8 in r²SCAN+rVV10, 7 in PBEsol and 0 in the LDA. Its own record lists a doubt.", "r²SCAN+rVV10": 12.9, "PBEsol": 9.2, "LDA": 4.4}, {"member": "2", "note": "By formal charges, its ions' shifts give a polarisation in µC/cm² of 13.1 in r²SCAN+rVV10, 12.4 in PBEsol and 6.1 in the LDA. Its own record lists a doubt.", "r²SCAN+rVV10": 20.8, "PBEsol": 17.4, "LDA": 5.6}, {"member": "3", "note": "By formal charges, its ions' shifts give a polarisation in µC/cm² of 15.7 in r²SCAN+rVV10, 15 in PBEsol and 9.5 in the LDA. Its own record lists a doubt.", "r²SCAN+rVV10": 21.9, "PBEsol": 18.9, "LDA": 10.1}, {"member": "∞, the perovskite", "note": "By formal charges, its ions' shifts give a polarisation in µC/cm² of 23.3 in r²SCAN+rVV10, 22.7 in PBEsol and 17.6 in the LDA. Its own record lists a doubt.", "r²SCAN+rVV10": 20.3, "PBEsol": 17.7, "LDA": 11.1}], "agreement": {"margin": 0.4, "all methods": {"on_each_member's_sign": {"agree": 4, "disagree": 0}, "on_each_pair's_order": {"agree": 4, "disagree": 2}}, "PBEsol against r²SCAN+rVV10": {"on_each_member's_sign": {"agree": 4, "disagree": 0}, "on_each_pair's_order": {"agree": 5, "disagree": 0, "too_close_to_tell": 1}, "mean_difference": -3.18, "mean_absolute_difference_as_percent_of_the_mean_size": 16.7, "mean_absolute_difference_in_changes_between_members_as_percent_of_their_mean_size": 13.5}, "LDA against r²SCAN+rVV10": {"on_each_member's_sign": {"agree": 4, "disagree": 0}, "on_each_pair's_order": {"agree": 4, "disagree": 2}, "mean_difference": -11.2, "mean_absolute_difference_as_percent_of_the_mean_size": 58.9, "mean_absolute_difference_in_changes_between_members_as_percent_of_their_mean_size": 82.5}}}, {"quantity": "the permittivity between fields of ±1 MV/cm normal to the film", "methods_and_checks": ["DFT in VASP at 0 K, in small ordered cells, from structures that the learned potential PET-MAD proposed. Each functional has its own relaxations. Of the checks against measurements that bear on such cells, r²SCAN+rVV10 passed none and missed 1, as the members' records say."], "members": [{"member": "1", "note": "Its own record lists a doubt.", "r²SCAN+rVV10": 19.8, "PBEsol": 21.0, "LDA": 19.8}, {"member": "2", "note": "Its own record lists a doubt.", "r²SCAN+rVV10": 27.6, "PBEsol": 28.7, "LDA": 27.4}, {"member": "3", "note": "Its own record lists a doubt.", "r²SCAN+rVV10": 37.9, "PBEsol": 39.0, "LDA": 37.0}, {"member": "∞, the perovskite", "note": "The field switches it in the LDA. Its own record lists a doubt.", "r²SCAN+rVV10": 52.3, "PBEsol": 64.9, "LDA": 260.0}], "agreement": {"margin": 1.6, "all methods": {"on_each_member's_sign": {"agree": 4, "disagree": 0}, "on_each_pair's_order": {"agree": 6, "disagree": 0}}, "PBEsol against r²SCAN+rVV10": {"on_each_member's_sign": {"agree": 4, "disagree": 0}, "on_each_pair's_order": {"agree": 6, "disagree": 0}, "mean_difference": 4.0, "mean_absolute_difference_as_percent_of_the_mean_size": 11.6, "mean_absolute_difference_in_changes_between_members_as_percent_of_their_mean_size": 32.1}, "LDA against r²SCAN+rVV10": {"on_each_member's_sign": {"agree": 4, "disagree": 0}, "on_each_pair's_order": {"agree": 6, "disagree": 0}, "mean_difference": 51.6, "mean_absolute_difference_as_percent_of_the_mean_size": 151.7, "mean_absolute_difference_in_changes_between_members_as_percent_of_their_mean_size": 580.7}}}, {"quantity": "the gap, in eV", "methods_and_checks": ["DFT in VASP at 0 K, in small ordered cells, from structures that the learned potential PET-MAD proposed. Each functional has its own relaxations, but for the hybrids and any G₀W₀, which are on the r²SCAN+rVV10 structures. Of the checks against measurements that bear on such cells, HSE06 passed 1 and missed none, as the members' records say."], "members": [{"member": "1", "note": "Its own record lists a doubt.", "r²SCAN+rVV10": 2.38, "PBEsol": 1.9, "LDA": 1.72, "HSE06": 3.52, "dielectric-dependent hybrid": 3.75, "G₀W₀": 4.08}, {"member": "2", "note": "Its own record lists a doubt.", "r²SCAN+rVV10": 2.65, "PBEsol": 2.21, "LDA": 1.99, "HSE06": 3.77, "dielectric-dependent hybrid": 3.9}, {"member": "3", "note": "Its own record lists a doubt.", "r²SCAN+rVV10": 2.61, "PBEsol": 2.18, "LDA": 1.98, "HSE06": 3.75, "dielectric-dependent hybrid": 3.83}, {"member": "∞, the perovskite", "note": "Its own record lists a doubt.", "r²SCAN+rVV10": 2.75, "PBEsol": 2.31, "LDA": 2.13, "HSE06": 3.86, "dielectric-dependent hybrid": 3.87}], "agreement": {"margin": 0.02, "all methods": {"on_each_member's_sign": {"agree": 4, "disagree": 0}, "on_each_pair's_order": {"agree": 4, "disagree": 1, "too_close_to_tell": 1}}, "PBEsol against r²SCAN+rVV10": {"on_each_member's_sign": {"agree": 4, "disagree": 0}, "on_each_pair's_order": {"agree": 6, "disagree": 0}, "mean_difference": -0.447, "mean_absolute_difference_as_percent_of_the_mean_size": 17.2, "mean_absolute_difference_in_changes_between_members_as_percent_of_their_mean_size": 13.0}, "LDA against r²SCAN+rVV10": {"on_each_member's_sign": {"agree": 4, "disagree": 0}, "on_each_pair's_order": {"agree": 5, "disagree": 0, "too_close_to_tell": 1}, "mean_difference": -0.642, "mean_absolute_difference_as_percent_of_the_mean_size": 24.7, "mean_absolute_difference_in_changes_between_members_as_percent_of_their_mean_size": 13.0}, "HSE06 against r²SCAN+rVV10": {"on_each_member's_sign": {"agree": 4, "disagree": 0}, "on_each_pair's_order": {"agree": 5, "disagree": 0, "too_close_to_tell": 1}, "mean_difference": 1.13, "mean_absolute_difference_as_percent_of_the_mean_size": 43.4, "mean_absolute_difference_in_changes_between_members_as_percent_of_their_mean_size": 9.6}, "dielectric-dependent hybrid against r²SCAN+rVV10": {"on_each_member's_sign": {"agree": 4, "disagree": 0}, "on_each_pair's_order": {"agree": 5, "disagree": 1}, "mean_difference": 1.24, "mean_absolute_difference_as_percent_of_the_mean_size": 47.7, "mean_absolute_difference_in_changes_between_members_as_percent_of_their_mean_size": 67.8}}}]}